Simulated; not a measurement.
{"formula": "K2LiZnBr5", "space_group": "Cmc2_1", "property": "band gap", "method": {"name": "HSE06, without phonons or spin–orbit coupling, but for the values that name the coupling", "program": "dft"}, "values": {"band_gap_eV": 4.18, "gap_type": "direct", "valence_top_at": "Γ", "conduction_bottom_at": "Γ", "least_direct_gap_eV": 4.18, "band_gap_with_spin_orbit_eV": 4.11}, "structure": {"cell": {"a": 4.073, "b": 18.977, "c": 13.249}, "sites": [["K", "4a", 0, 0.1265, 0], ["K", "4a", 0, 0.1349, 0.3673], ["Li", "4a", 0, 0.2223, 0.6479], ["Zn", "4a", 0, 0.4365, 0.2565], ["Br", "4a", 0, 0.0395, 0.6573], ["Br", "4a", 0, 0.2977, 0.0298], ["Br", "4a", 0, 0.315, 0.3086], ["Br", "4a", 0, 0.352, 0.6822], ["Br", "4a", 0, 0.5005, 0.4118]], "relaxed_in": "r²SCAN+rVV10", "starting_structure": "a calculated one from the Alexandria database"}, "ground_state": {"method": "r²SCAN+rVV10", "program": "dft", "energy_above_hull_meV_per_atom": 23, "band_gap_eV": 3.41, "magnetic_order": "none"}, "notes_on_the_results": {"notes": ["The gap with spin–orbit coupling is HSE06's, less the 0.07 eV that the coupling takes from the gap in r²SCAN on this structure."], "on_the_method": {"known_error": "In our tests on ten ionic halides to which it gave 4 to 6 eV, HSE06 was 1.1 to 2.6 eV narrower than the measured band gap."}}, "run_times": {"this_property": ["HSE06 single point with band energies (18 atoms, 10 k-points, bands at 4 k-points): 24 s on 16 vCPUs (Intel Xeon).", "r²SCAN single point, 2 runs (18 atoms): 18 s (20 k-points) and 38 s (80 k-points) on 4 vCPUs (Intel Xeon).", "r²SCAN single point with band energies (18 atoms, 20 k-points, bands at 48 k-points): 12 s on 16 vCPUs (AMD EPYC).", "r²SCAN single point with band energies (18 atoms, 20 k-points, bands at 4 k-points): 15 s on 4 vCPUs (Intel Xeon).", "r²SCAN+SOC single point with band energies (18 atoms, 20 k-points, with a search for the band edges over many further k-points): 2.2 min on 16 vCPUs (Intel Xeon).", "Together these used 50 vCPU-minutes.", "Of these, the runs added for a study of the band edges with spin–orbit coupling (methods run: r²SCAN, r²SCAN+SOC) used 44 vCPU-minutes.", "A calculation may also rest on runs that weren't added for it."]}}